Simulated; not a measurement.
{"formula": "Mn2CoGa", "space_group": "Imm2", "property": "altermagnetism and spin splitting", "method": {"name": "r²SCAN", "program": "dft", "known_error": "Its classing of a given order agreed with a second analysis for all 137 antiferromagnets in our tests, so it is as sure as the calculated order and structure."}, "notes": ["The remaining notes are on the crystal's structure and ground state.", "r²SCAN can give a metal moments that are too large, or that the real one lacks, and can choose the wrong order.", "r²SCAN's large moments on Mn made several metals' volumes over 5% too large in our tests."], "caution": "The crystal's structure or ground state is in some doubt; see the notes after the results.", "values": {"is_altermagnet": false, "largest_spin_moment_within_a_sphere_μB": 3.53}, "structure": {"cell": {"a": 3.131, "b": 4.134, "c": 8.096}, "sites": [["Mn", "2a", 0, 0, 0], ["Mn", "2b", 0, 0.5, 0.2465], ["Co", "2a", 0, 0, 0.5008], ["Ga", "2b", 0, 0.5, 0.759]], "relaxed_in": "r²SCAN", "starting_structure": "a calculated one from the Materials Project"}, "ground_state": {"method": "r²SCAN", "program": "dft", "energy_above_hull_meV_per_atom": 0, "magnetic_order": "antiferromagnetic"}, "notes_on_the_results": {"notes": ["In the calculated order, spins are parallel out to 2.53 Å, and opposed in all of the Mn1–Mn2 pairs at 2.58 Å and in none of the Co–Mn1 pairs at 2.59 Å. An element's sites are numbered as they come in the structure. The real crystal's pattern can be another.", "It isn't an altermagnet, since a translation takes one spin's atoms to the other's, which makes the two spins' bands the same at every k-point. None of the orders that were searched is one.", "The remaining notes are on the crystal's structure and ground state.", "The crystal's relaxation began in space group F-43m with 4 atoms in the primitive cell, and didn't keep that symmetry.", "Against the structure on which the magnetic orders were first compared, the lowest one's relaxation strains the crystal by up to 35.4% and shifts atoms by up to 0.05 Å."]}}